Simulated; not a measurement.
{"formula": "Co5NiIr6", "space_group": "Immm", "property": "Mössbauer parameters", "of": {"nucleus": "193Ir"}, "method": {"name": "r²SCAN", "program": "dft", "known_error": "These runs use the DFT code's usual PAW data, as the ground state did."}, "notes": ["The hyperfine field rests on the calculated magnetic order, leaves out its orbital and dipolar parts, which can be as large, and isn't given as a value. It has hardly been tested at this nucleus, and may be several times off.", "Spin–orbit coupling is left out, which can move the gradients at and beside Ir. In our tests it moved some heavy elements' by next to nothing, and Bi's in Bi₂Se₃ by over half.", "The gradients are those of the magnetic state, whose order, uneven filling of the orbitals or slight distortion can give a site a gradient or an asymmetry that the structure's symmetry forbids.", "The remaining notes are on the crystal's structure and ground state.", "r²SCAN puts the magnetic metals Cr, Fe and Co too low in energy beside many of their compounds, so one that has been made can seem unstable, most of all where that element is among its competing phases.", "r²SCAN can give a metal moments that are too large, or that the real one lacks, and can choose the wrong order."], "values": {"sites": {"Ir1": {"isomer_shift_mm_per_s": 0.54, "quadrupole_splitting_mm_per_s": 1.73, "Vzz_1e21_V_per_m2": 11.2, "asymmetry": 0.09, "Vzz_axis": "along b", "contact_hyperfine_field_T": null}, "Ir2": {"isomer_shift_mm_per_s": 0.61, "quadrupole_splitting_mm_per_s": 1.64, "Vzz_1e21_V_per_m2": 10.6, "asymmetry": 0.07, "Vzz_axis": "along b", "contact_hyperfine_field_T": null}}, "mean_isomer_shift_mm_per_s": 0.59}, "structure": {"cell": {"a": 3.786, "b": 7.048, "c": 11.366}, "sites": [["Co", "2a", 0, 0, 0], ["Co", "4i", 0, 0, 0.3302], ["Co", "4j", 0.5, 0, 0.1669], ["Ni", "2d", 0.5, 0, 0.5], ["Ir", "4h", 0, 0.2487, 0.5], ["Ir", "8l", 0, 0.2507, 0.1661]], "relaxed_in": "r²SCAN", "starting_structure": "a calculated one from the Alexandria database"}, "ground_state": {"method": "r²SCAN", "program": "dft", "energy_above_hull_meV_per_atom": 67, "magnetic_order": "antiferromagnetic"}, "notes_on_the_results": {"notes": ["The parameters are for atoms at rest. Velocities are for the γ ray of 73 keV. The splitting has the sign of eQVzz, for the ground level's tabulated quadrupole moment Q of +751 mb (Stone, IAEA, INDC(NDS)-0833, 2021). A site's number counts its element's sites in the structure's order.", "At Ir1 the calculation gives a contact hyperfine field of size 20.4 T.", "At Ir2 the calculation gives a contact hyperfine field of size 10.3 T.", "By Löwdin's projections in the DFT code, Ir1's d orbitals hold 8.02 electrons, and dxy + dx²−y² − (dxz + dyz)/2 − dz² is −0.10, with z along the axis of Vzz; Ir2's d orbitals hold 8.02 electrons, and dxy + dx²−y² − (dxz + dyz)/2 − dz² is −0.10, with z along the axis of Vzz. These counts move charge from anions to cations, so they compare only between sites with like neighbours, and to about 0.03 electron. A positive imbalance makes Vzz more positive, but uneven p orbitals, which aren't counted, often outweigh it.", "The isomer shift is against Ir metal, from the density at the nucleus by a straight line that is fitted to the measured shifts of 7 sites. So few sites make the known error itself unsure, and five of them are complex ions, which we calculated in salts of our own choice."]}, "run_times": {"this_property": ["r²SCAN single point with electric field gradients (24 atoms, 576 k-points, spin-polarised): 4.2 min on 16 vCPUs (Intel Xeon).", "r²SCAN single point with electric field gradients on a coarser k-mesh as a check (24 atoms, 270 k-points, spin-polarised): 2.6 min on 16 vCPUs (Intel Xeon).", "r²SCAN single point (24 atoms, 270 k-points, spin-polarised): 92 s on 16 vCPUs (AMD EPYC).", "Together these used 2.2 vCPU-hours."]}}